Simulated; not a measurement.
{"formula": "Ba3GeS5", "space_group": "Pnma", "property": "lattice thermal conductivity", "of": {"temperature_K": 300}, "method": {"name": "the phonons' Boltzmann equation with three-phonon, four-phonon and isotope scattering, and wave-like tunnelling between branches, on forces from r²SCAN+rVV10", "program": "The DFT code, phono3py 4.13 and FourPhonon 1.3, with our own scripts for the force constants", "known_error": "In our test of r²SCAN near 300 K on 44 crystals that are bonded in three dimensions, it lay typically 13% above single crystals' measured values and 50% above polycrystals', and one in ten was off by a factor of 2."}, "notes": ["The conductivity is a mean over directions, for the perfect lattice as it is at 0 K, whether or not that survives to this temperature.", "The force constants were fitted to the forces in 40 randomly displaced supercells, with Born charges found by perturbation theory with r²SCAN.", "The strongest bonds set the cubic forces' share, which says little of a loosely held atom.", "The carriers' medians are weighted by the heat that each mode carries, and that of the free path needn't be the product of the other two. These medians follow whichever modes still carry the heat, so more scattering can raise them.", "Branches are counted from the lowest at each wavevector.", "The phonons' mesh has 125 wavevectors, and a listed mode's share of the heat is that of all its equivalent wavevectors together. The modes nearest Γ also stand for the longer waves that the mesh misses, so their shares, and those of the lowest frequencies, depend on the mesh.", "Tunnelling between branches is in the conductivity, and is left out of the shares of the heat and of the medians.", "An element's sites are numbered in the order in which the structure lists them.", "Wavevectors q are in the reciprocal axes of the conventional cell.", "The remaining notes are on the crystal's structure and ground state.", "The gap in r²SCAN+rVV10 is typically 20 to 30% too narrow, by our tests."], "values": {"conductivity_W_per_m_K": 0.89, "conductivity_by_axis_W_per_m_K": {"a": 0.84, "b": 0.89, "c": 0.95}, "isotopically_pure_conductivity_W_per_m_K": 0.91, "conductivity_in_100_nm_grains_W_per_m_K": 0.71, "conductivity_by_axis_within_one_100_nm_grain_W_per_m_K": {"a": 0.64, "b": 0.75, "c": 0.75}, "frequency_below_which_heat_is_carried_in_100_nm_grains_cm-1": {"50%": 35, "90%": 105}, "percent_of_heat_by_the_lowest_three_branches_in_100_nm_grains": 69, "lattice_thermal_diffusivity_mm2_per_s": 0.64, "isochoric_heat_capacity_MJ_per_m3_K": 1.4, "heat_carriers": {"median_free_path_nm": 24, "median_speed_km_per_s": 2.0, "median_lifetime_ps": 11, "percent_of_heat_capacity_that_carries_half_the_heat": 0.41}, "frequency_below_which_heat_is_carried_cm-1": {"50%": 32, "90%": 86}, "percent_of_heat_by_frequency_cm-1": {"0 to 20": 14, "20 to 40": 59, "40 to 60": 11, "60 to 80": 5, "80 to 100": 4, "100 to 120": 2, "120 to 140": 1, "over 140": 5}, "percent_of_heat_by_branch": {"1": 22, "2": 27, "3": 27, "4": 3, "5": 1, "6": 0, "7 to 108": 19}, "modes_that_carry_the_most_heat": [{"branch": 3, "at": "q = (1/5, 0, 0)", "equivalent_wavevectors": 2, "frequency_cm-1": 22, "speed_km_per_s": 3.9, "lifetime_ps": 32, "percent_of_heat": 6.3}, {"branch": 3, "at": "q = (0, 0, 1/5)", "equivalent_wavevectors": 2, "frequency_cm-1": 30, "speed_km_per_s": 3.6, "lifetime_ps": 21, "percent_of_heat": 5.9}, {"branch": 3, "at": "q = (0, 1/5, 0)", "equivalent_wavevectors": 2, "frequency_cm-1": 32, "speed_km_per_s": 4.1, "lifetime_ps": 17, "percent_of_heat": 5.3}, {"branch": 3, "at": "q = (1/5, 0, 1/5)", "equivalent_wavevectors": 4, "frequency_cm-1": 36, "speed_km_per_s": 3.3, "lifetime_ps": 11, "percent_of_heat": 3.8}, {"branch": 2, "at": "q = (1/5, 0, 1/5)", "equivalent_wavevectors": 4, "frequency_cm-1": 22, "speed_km_per_s": 2.1, "lifetime_ps": 22, "percent_of_heat": 3.3}, {"branch": 1, "at": "q = (1/5, 0, 0)", "equivalent_wavevectors": 2, "frequency_cm-1": 12, "speed_km_per_s": 2.1, "lifetime_ps": 49, "percent_of_heat": 2.9}, {"branch": 2, "at": "q = (1/5, 1/5, 0)", "equivalent_wavevectors": 4, "frequency_cm-1": 21, "speed_km_per_s": 2.3, "lifetime_ps": 18, "percent_of_heat": 2.8}, {"branch": 2, "at": "q = (0, 1/5, 1/5)", "equivalent_wavevectors": 4, "frequency_cm-1": 24, "speed_km_per_s": 2.0, "lifetime_ps": 21, "percent_of_heat": 2.8}], "heat_capacity_weighted_anharmonic_linewidth_percent_of_frequency": 3.8, "cubic_forces_at_classical_thermal_displacements_percent_of_harmonic": 19, "four_phonon_percent_of_heat_carrying_phonons_scattering": 9, "tunnelling_percent_of_conductivity": 22}, "structure": {"cell": {"a": 12.001, "b": 9.564, "c": 8.599}, "sites": [["Ba", "4c", 0.0203, 0.25, 0.1128], ["Ba", "8d", 0.182, 0.0179, 0.5761], ["Ge", "4c", 0.4008, 0.25, 0.8054], ["S", "4c", 0.2188, 0.25, 0.8493], ["S", "4c", 0.2657, 0.25, 0.3182], ["S", "4c", 0.4988, 0.25, 0.0201], ["S", "8d", 0.0557, 0.5593, 0.1801]], "relaxed_in": "r²SCAN+rVV10", "starting_structure": "a measured one from the Crystallography Open Database"}, "ground_state": {"method": "r²SCAN+rVV10", "program": "dft", "energy_above_hull_meV_per_atom": 0, "magnetic_order": "none"}, "notes_on_the_results": {"notes": ["The conductivity would be 8% higher without four-phonon scattering, and unchanged in the relaxation-time approximation.", "Our own correction for the longest sound waves, which phono3py's mesh samples poorly, gives 16% of the conductivity.", "The grains' walls are taken to scatter every phonon. The conductivity in grains includes 0.20 W/(m K) of tunnelling, which was calculated again with the walls' scattering added to the modes' widths. The values by axis within one grain include tunnelling.", "Tunnelling isn't calculated again for the mean values without four-phonon scattering and with one isotope of each element, but is held at 0.20 W/(m K).", "By the fitted force constants, the lowest optical mode at Γ is 44 cm⁻¹, moving the atoms mostly along c, with 90% of its kinetic energy on Ba (89% on Ba2); and the lowest mode of the waves that double the cell, at q = (1/2, 0, 0), is 29 cm⁻¹, moving the atoms mostly along c, with 70% of its kinetic energy on Ba (50% on Ba2 and 19% on Ba1) and 21% on S. Under 40 cm⁻¹ the fit can be off by tens of cm⁻¹, and can hide a weak instability. A mode can be low because its atoms are heavy, so these shares needn't show which atom is held most loosely.", "A separate calculation of its harmonic spectrum, by frozen waves, found no imaginary mode at its own wavevectors."]}, "run_times": {"this_property": ["Drawing of randomly displaced supercells: 3 s on 4 vCPUs (AMD EPYC).", "r²SCAN+rVV10 single point, 44 runs: from 27 s (108 atoms, 4 k-points) to 2.2 min (180 atoms, 2×2×2 k-mesh) on 16 vCPUs (AMD EPYC), summing to 32 min.", "r²SCAN DFPT permittivity and Born charges with their ground state (36 atoms, 24 k-points, further k-points of its own for the field's response): 4 s on one H100 GPU.", "phono3py and FourPhonon, phonon Boltzmann transport with three-phonon scattering and randomly sampled four-phonon processes, after a fit of force constants to given forces (36 atoms, 125 three-phonon q-points): 8.2 min on 16 vCPUs (AMD EPYC).", "Together these used 11 vCPU-hours and 4 s of an H100."]}}